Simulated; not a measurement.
{"formula": "Rb2K2Au2O", "space_group": "Immm", "property": "Bader charges", "method": {"name": "r²SCAN, with Bader's analysis of the density", "program": "our DFT code", "known_error": "In our tests on over 100 crystals, our DFT code's and VASP's mean charges of an element differed by 0.01 e in the median, and by about 0.3 e at most, in perchlorates, where our DFT code's match a calculation with all the electrons."}, "notes": ["A Bader charge is not an oxidation state: in a salt it's usually smaller, and in an alloy it also counts how the atoms share the space.", "Our own script averages the atoms' charges, and gives any maximum of the density on a bond between two like atoms of a non-metal or metalloid to those atoms.", "The values leave out spin–orbit coupling.", "The remaining notes are on the crystal's structure and ground state.", "In an intermetallic compound, boride, carbide or silicide of a transition metal, the gap in r²SCAN can be too wide as well as too narrow."], "values": {"mean_charges_e": {"Rb": 0.77, "K": 0.79, "Au": -0.82, "O": -1.46}, "mean_basin_volumes_Å3": {"Rb": 28.2, "K": 23.7, "Au": 50.4, "O": 21.4}}, "structure": {"cell": {"a": 4.255, "b": 7.237, "c": 14.688}, "sites": [["Rb", "4g", 0, 0.2483, 0], ["K", "4i", 0, 0, 0.3269], ["Au", "4j", 0.5, 0, 0.1569], ["O", "2c", 0.5, 0.5, 0]], "relaxed_in": "r²SCAN", "starting_structure": "a calculated one from the Alexandria database"}, "ground_state": {"method": "r²SCAN", "program": "our DFT code", "energy_above_hull_meV_per_atom": 64, "magnetic_order": "none"}, "run_times": {"this_property": ["Our DFT code, r²SCAN single point with Bader charges (7 atoms, 200 k-points): 19 s on 4 vCPUs (Intel Xeon)."]}}